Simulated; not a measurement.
{"material": "amorphous Hf₁O₁.₇₁N₀.₁₉ on InGaAs₂", "family": "amorphous insulators on silicon, germanium and other cubic channels", "design": {"channel": "InGaAs2", "host": "Hf", "guest": null, "share": 0.4, "nitrogen": 0.1}, "what": "one periodic stack of amorphous Hf₁O₁.₇₁N₀.₁₉ and InGaAs₂(001), with two interfaces", "formula": "Ga24Hf48In24As40N10O93", "method": "A stack is periodic, with two abrupt interfaces on InGaAs₂(001), and has no native oxide, interlayer, hydrogen or fixed charge. Both of the channel's faces end in Ga and In. The insulator has just enough extra anions to take the electrons of the faces' cut bonds. The channel is an unstrained, ordered cell of eight atoms, and not a random alloy. The insulator was melted and quenched between the faces by the learned potential PET-MAD, with every mass set to 25 u, under restraints that keep the channel whole, its back bonds free of anions, the anions apart and the film unpolarised. Then r²SCAN relaxed it for up to about eight steps at one k-point, with the channel's inner planes held, and lined up the two sides by the potentials at their atoms. The insulator's edges are medians over 6 cells of the glass alone, which PET-MAD quenched and r²SCAN relaxed. They are from PBE0 with 1/ε∞ of exact exchange, in one snapshot of PET-MAD's zero-point and 300 K vibrations. The channel's edges are HSE06's at r²SCAN's lattice, with the valence edge raised as spin–orbit coupling raises r²SCAN's. The code is our DFT code, but for the channel's lattice and spin–orbit shift and the glass's ε∞, which are VASP's.", "check_against_measurements": {"summary": "This method failed its check, against internal photoemission from one group on 12 channels and photoemission from seven groups on silicon. Between channels, a change in the insulator's conduction edge over the channel's valence edge was 0.68 eV off (root mean square), where 0.5 was allowed and predicting no change gives 0.70. A change of insulator was 0.69 eV off for electrons, against 0.64, and 0.87 for holes, against 0.92. Without silica, both were about twice as far off as predicting no change. Against internal photoemission, the conduction edges of insulators other than silica lay 0.5 eV too low on silicon, on average, and 0.5 eV too high on germanium. Barriers for holes were 0.7 eV too high on average, and Al₂O₃'s and HfO₂'s on silicon 0.9 to 2.3 eV too high. Nine of the alloy channels weren't compared, SiGe among them. The channel's gap, which the barrier for electrons subtracts, is unchecked, as are the density, the permittivity and the bonds.", "properties": {}}, "caveats": ["The potential feels no long-range field, and it sets where the ions near the interface end up, and so the interface's dipole. Melting eight pairs again in r²SCAN moved their mean barriers by up to 0.7 eV, and the standard errors leave that out.", "A stack has a gap if r²SCAN gives it over 0.3 eV at its one k-point. The others are averaged in, and the mean is unsound if they are the majority.", "By our own rule, a cell is partly crystallised if its cations' strongest Bragg peak is over half a perfect crystal's. Glassy ones have 0.15 to 0.4 of it, and some lie between.", "The hybrid's gaps of these glasses can miss those of real films by about 2 eV either way. Silica's is 9.9 eV against a measured 8.9 (Afanas'ev and Stesmans, 2000)."], "against_photoemission": "This very pair wasn't compared. In the check's HfO₂ on InGaAs₂, the insulator's conduction edge over the channel's valence edge is within 0.1 eV of one group's measured value, and the barrier for holes is 0.55 eV above what follows from that group's gap of the insulator. Nitrogen moves the valence edge, and this design may miss by another amount.", "this_stack": {"electron_barrier_ev": 2.535, "hole_barrier_ev": 2.239, "r2scan_gap_at_one_k_point_ev": 1.209}, "mean_of_all_stacks": {"electron_barrier_ev": 2.69, "hole_barrier_ev": 2.085, "percent_with_a_gap": 100.0}, "partly_crystallised": false, "strongest_bragg_peak_of_the_cations": 0.169, "mean_atom_of_the_channel_faces": {"bonds_to_insulator_anions": 2.25, "bonds_to_insulator_cations": 0.0, "bonds_along_the_face": 0.0, "share_with_under_four_bonds": 0.062}, "largest_force_left_ev_angstrom": 0.213, "quench_ps": 13.8, "structure_from_learned_potential": {"lattice_angstrom": [[11.782, 0.0, 0.0], [0.0, 11.782, 0.0], [0.0, 0.0, 30.772]], "sites_fractional": [["Ga", 0.0004, 0.0428, 0.4845], ["In", 0.2504, 0.246, 0.4714], ["Ga", 0.0003, 0.4638, 0.4801], ["In", 0.2121, 0.714, 0.4845], ["Ga", 0.5334, 0.9838, 0.4793], ["In", 0.7649, 0.2646, 0.4762], ["Ga", 0.4671, 0.4683, 0.4826], ["In", 0.8256, 0.7809, 0.48], ["As", 0.1134, 0.3668, 0.4241], ["As", 0.402, 0.1153, 0.4345], ["As", 0.1101, 0.8788, 0.4387], ["As", 0.3802, 0.6235, 0.4359], ["As", 0.6052, 0.3719, 0.4325], ["As", 0.8816, 0.1278, 0.4264], ["As", 0.626, 0.845, 0.4334], ["As", 0.9056, 0.622, 0.4276], ["Ga", 0.9967, 0.2466, 0.3788], ["In", 0.2513, 0.9959, 0.3869], ["Ga", 0.0059, 0.7553, 0.382], ["In", 0.2524, 0.5036, 0.3828], ["Ga", 0.4995, 0.2467, 0.3828], ["In", 0.7411, 0.9903, 0.384], ["Ga", 0.4978, 0.7412, 0.3838], ["In", 0.7488, 0.5052, 0.3852], ["As", 0.1151, 0.125, 0.335], ["As", 0.385, 0.375, 0.335], ["As", 0.1151, 0.625, 0.335], ["As", 0.385, 0.875, 0.335], ["As", 0.6151, 0.125, 0.335], ["As", 0.885, 0.375, 0.335], ["As", 0.6151, 0.625, 0.335], ["As", 0.885, 0.875, 0.335], ["Ga", 0.0, 0.0, 0.2871], ["In", 0.25, 0.25, 0.2871], ["Ga", 0.0, 0.5, 0.2871], ["In", 0.25, 0.75, 0.2871], ["Ga", 0.5, 0.0, 0.2871], ["In", 0.75, 0.25, 0.2871], ["Ga", 0.5, 0.5, 0.2871], ["In", 0.75, 0.75, 0.2871], ["As", 0.1151, 0.375, 0.2393], ["As", 0.385, 0.125, 0.2393], ["As", 0.1151, 0.875, 0.2393], ["As", 0.385, 0.625, 0.2393], ["As", 0.6151, 0.375, 0.2393], ["As", 0.885, 0.125, 0.2393], ["As", 0.6151, 0.875, 0.2393], ["As", 0.885, 0.625, 0.2393], ["Ga", 0.0, 0.25, 0.1914], ["In", 0.25, 0.0, 0.1914], ["Ga", 0.0, 0.75, 0.1914], ["In", 0.25, 0.5, 0.1914], ["Ga", 0.5, 0.25, 0.1914], ["In", 0.75, 0.0, 0.1914], ["Ga", 0.5, 0.75, 0.1914], ["In", 0.75, 0.5, 0.1914], ["As", 0.1151, 0.125, 0.1436], ["As", 0.385, 0.375, 0.1436], ["As", 0.1151, 0.625, 0.1436], ["As", 0.385, 0.875, 0.1436], ["As", 0.6151, 0.125, 0.1436], ["As", 0.885, 0.375, 0.1436], ["As", 0.6151, 0.625, 0.1436], ["As", 0.885, 0.875, 0.1436], ["Ga", 0.9996, 0.9996, 0.0998], ["In", 0.2585, 0.2451, 0.0932], ["Ga", 0.997, 0.5015, 0.0954], ["In", 0.2567, 0.7423, 0.0983], ["Ga", 0.4974, 0.0099, 0.0943], ["In", 0.7389, 0.2587, 0.0939], ["Ga", 0.4978, 0.4963, 0.095], ["In", 0.7499, 0.7522, 0.095], ["As", 0.1241, 0.3879, 0.0473], ["As", 0.3992, 0.136, 0.0401], ["As", 0.1255, 0.8772, 0.058], ["As", 0.3852, 0.6191, 0.0478], ["As", 0.6023, 0.3849, 0.0375], ["As", 0.8714, 0.1147, 0.0543], ["As", 0.6195, 0.8885, 0.0485], ["As", 0.8856, 0.6275, 0.0446], ["Ga", 0.0276, 0.2177, 0.0248], ["In", 0.2572, 0.9936, 0.0064], ["Ga", 0.0231, 0.7571, 0.0069], ["In", 0.2445, 0.5261, 0.9911], ["Ga", 0.4949, 0.2931, 0.9721], ["In", 0.7894, 0.9602, 0.9964], ["Ga", 0.4916, 0.7663, 0.0069], ["In", 0.7081, 0.5528, 0.9985], ["N", 0.8474, 0.0689, 0.9425], ["O", 0.6787, 0.6333, 0.5778], ["Hf", 0.8738, 0.9338, 0.7371], ["Hf", 0.9912, 0.9014, 0.5866], ["Hf", 0.2552, 0.7378, 0.597], ["O", 0.7027, 0.2212, 0.5397], ["O", 0.292, 0.6491, 0.5419], ["Hf", 0.553, 0.4452, 0.6929], ["O", 0.2138, 0.9371, 0.701], ["Hf", 0.2191, 0.4738, 0.5498], ["Hf", 0.6749, 0.734, 0.9141], ["O", 0.3091, 0.8255, 0.8766], ["O", 0.1379, 0.5723, 0.5968], ["O", 0.8584, 0.6419, 0.5243], ["Hf", 0.3116, 0.3211, 0.8962], ["O", 0.3039, 0.611, 0.9237], ["O", 0.5004, 0.7983, 0.7256], ["O", 0.5573, 0.4789, 0.8406], ["O", 0.7065, 0.8813, 0.7494], ["Hf", 0.2495, 0.7805, 0.9343], ["O", 0.8704, 0.5385, 0.6726], ["Hf", 0.0306, 0.1926, 0.7418], ["Hf", 0.7346, 0.8077, 0.8083], ["O", 0.4547, 0.2523, 0.8509], ["O", 0.7472, 0.5802, 0.9323], ["O", 0.4541, 0.9903, 0.8866], ["Hf", 0.5156, 0.344, 0.7964], ["O", 0.391, 0.2038, 0.934], ["Hf", 0.9689, 0.4768, 0.7234], ["O", 0.4477, 0.1826, 0.5897], ["N", 0.8442, 0.9858, 0.6041], ["N", 0.8352, 0.9721, 0.8138], ["N", 0.1156, 0.5713, 0.8297], ["O", 0.8189, 0.3524, 0.9532], ["O", 0.0268, 0.8027, 0.8158], ["O", 0.4357, 0.6833, 0.6095], ["O", 0.2963, 0.1606, 0.6584], ["O", 0.7081, 0.3947, 0.5931], ["O", 0.7153, 0.881, 0.9403], ["O", 0.3696, 0.8312, 0.9786], ["O", 0.0936, 0.5814, 0.5085], ["Hf", 0.3448, 0.3007, 0.62], ["O", 0.0836, 0.1461, 0.9057], ["Hf", 0.7784, 0.651, 0.6327], ["O", 0.128, 0.1368, 0.5047], ["O", 0.1062, 0.7798, 0.56], ["O", 0.8174, 0.5165, 0.851], ["Hf", 0.2683, 0.9767, 0.7609], ["O", 0.6073, 0.205, 0.9442], ["O", 0.5174, 0.6988, 0.8912], ["Hf", 0.9995, 0.6346, 0.5653], ["O", 0.0182, 0.0105, 0.7558], ["O", 0.3436, 0.3296, 0.777], ["Hf", 0.186, 0.0228, 0.6448], ["O", 0.7502, 0.207, 0.645], ["O", 0.5667, 0.4899, 0.5312], ["O", 0.2391, 0.6961, 0.6612], ["Hf", 0.5169, 0.1363, 0.8914], ["Hf", 0.3478, 0.2277, 0.7231], ["O", 0.8436, 0.1859, 0.7488], ["O", 0.1384, 0.676, 0.9762], ["O", 0.3089, 0.377, 0.6818], ["O", 0.0847, 0.3645, 0.7613], ["O", 0.6176, 0.6805, 0.7936], ["Hf", 0.4507, 0.5438, 0.8865], ["O", 0.128, 0.7271, 0.8868], ["O", 0.6105, 0.0596, 0.691], ["O", 0.9478, 0.8771, 0.9795], ["Hf", 0.4585, 0.0007, 0.589], ["O", 0.8807, 0.5156, 0.5919], ["N", 0.5208, 0.2798, 0.7273], ["Hf", 0.0338, 0.2545, 0.8651], ["O", 0.2138, 0.7957, 0.759], ["O", 0.379, 0.704, 0.816], ["Hf", 0.0567, 0.2214, 0.5571], ["Hf", 0.8362, 0.3817, 0.6411], ["O", 0.1009, 0.5921, 0.7133], ["Hf", 0.8662, 0.4678, 0.9086], ["Hf", 0.2061, 0.7616, 0.8264], ["Hf", 0.5506, 0.9717, 0.7456], ["O", 0.3582, 0.4641, 0.5919], ["O", 0.9733, 0.6008, 0.9089], ["O", 0.0726, 0.3796, 0.5284], ["Hf", 0.7558, 0.5071, 0.5428], ["O", 0.0872, 0.8684, 0.6418], ["O", 0.2029, 0.1449, 0.7516], ["Hf", 0.0186, 0.9767, 0.8228], ["O", 0.9538, 0.3289, 0.6918], ["Hf", 0.4637, 0.6503, 0.7621], ["Hf", 0.923, 0.1197, 0.6393], ["Hf", 0.6937, 0.9656, 0.6432], ["Hf", 0.7714, 0.0549, 0.545], ["O", 0.0995, 0.1105, 0.9938], ["Hf", 0.6819, 0.2072, 0.7161], ["O", 0.9095, 0.9212, 0.5191], ["O", 0.5638, 0.4933, 0.7589], ["N", 0.4354, 0.5948, 0.6973], ["O", 0.8297, 0.0217, 0.6862], ["O", 0.94, 0.2708, 0.6059], ["Hf", 0.5283, 0.7307, 0.6638], ["O", 0.827, 0.7693, 0.8743], ["N", 0.0648, 0.0673, 0.5974], ["O", 0.8495, 0.4165, 0.498], ["O", 0.9884, 0.1614, 0.812], ["O", 0.6003, 0.6893, 0.9749], ["O", 0.4318, 0.9279, 0.7936], ["O", 0.6835, 0.3073, 0.8002], ["N", 0.6408, 0.8629, 0.8587], ["Hf", 0.6218, 0.2344, 0.5961], ["O", 0.404, 0.0651, 0.7335], ["O", 0.2993, 0.5461, 0.7607], ["O", 0.6809, 0.0204, 0.4946], ["Hf", 0.524, 0.5355, 0.5954], ["O", 0.6438, 0.0991, 0.7742], ["O", 0.524, 0.8953, 0.6359], ["Hf", 0.1383, 0.5494, 0.8966], ["N", 0.6306, 0.0555, 0.5906], ["O", 0.8517, 0.2603, 0.8683], ["O", 0.5157, 0.3659, 0.6317], ["N", 0.6225, 0.5762, 0.6536], ["O", 0.9152, 0.146, 0.5271], ["O", 0.4566, 0.414, 0.929], ["O", 0.6902, 0.1075, 0.8725], ["O", 0.8403, 0.4698, 0.7619], ["O", 0.1919, 0.3018, 0.8471], ["Hf", 0.9526, 0.6698, 0.8456], ["O", 0.0533, 0.1192, 0.6821], ["Hf", 0.467, 0.8483, 0.8512], ["Hf", 0.0253, 0.0164, 0.9439], ["O", 0.3292, 0.4014, 0.5026], ["Hf", 0.2718, 0.5448, 0.696], ["O", 0.8357, 0.6722, 0.7961], ["O", 0.0241, 0.4049, 0.8943], ["O", 0.9704, 0.9522, 0.8851], ["O", 0.4569, 0.9526, 0.5297], ["O", 0.9563, 0.8022, 0.7163], ["Hf", 0.7837, 0.162, 0.8106], ["Hf", 0.792, 0.9546, 0.8859], ["O", 0.1912, 0.9506, 0.8196], ["O", 0.2161, 0.4123, 0.9364], ["O", 0.2979, 0.9199, 0.606], ["O", 0.208, 0.3021, 0.5824], ["Hf", 0.7718, 0.2102, 0.9243], ["O", 0.7109, 0.3723, 0.6919], ["O", 0.7056, 0.7925, 0.657], ["Hf", 0.1199, 0.7805, 0.7019], ["Hf", 0.2097, 0.438, 0.8], ["Hf", 0.7188, 0.5288, 0.7985], ["O", 0.1729, 0.9281, 0.9501], ["O", 0.9114, 0.7453, 0.6037], ["O", 0.3207, 0.467, 0.8564]]}, "structure_after_r2scan": {"lattice_angstrom": [[11.782, 0.0, 0.0], [0.0, 11.782, 0.0], [0.0, 0.0, 30.772]], "sites_fractional": [["Ga", 0.9986, 0.0499, 0.4859], ["In", 0.2528, 0.2476, 0.4725], ["Ga", 0.0001, 0.4713, 0.4795], ["In", 0.2107, 0.7203, 0.4853], ["Ga", 0.5403, 0.9667, 0.4823], ["In", 0.7704, 0.2706, 0.477], ["Ga", 0.4667, 0.4731, 0.4817], ["In", 0.8253, 0.7941, 0.4811], ["As", 0.1128, 0.3657, 0.425], ["As", 0.4068, 0.1156, 0.4369], ["As", 0.1093, 0.8815, 0.4385], ["As", 0.3775, 0.6278, 0.4359], ["As", 0.6061, 0.3727, 0.4327], ["As", 0.8793, 0.1283, 0.4268], ["As", 0.6258, 0.8376, 0.4313], ["As", 0.9039, 0.6294, 0.4287], ["Ga", 0.9964, 0.2462, 0.3793], ["In", 0.2543, 0.9982, 0.3882], ["Ga", 0.008, 0.7572, 0.3824], ["In", 0.2516, 0.5029, 0.3836], ["Ga", 0.4994, 0.2467, 0.3836], ["In", 0.7399, 0.9891, 0.3841], ["Ga", 0.4935, 0.7401, 0.3825], ["In", 0.7492, 0.5064, 0.3863], ["As", 0.1151, 0.125, 0.335], ["As", 0.385, 0.375, 0.335], ["As", 0.1151, 0.625, 0.335], ["As", 0.385, 0.875, 0.335], ["As", 0.6151, 0.125, 0.335], ["As", 0.885, 0.375, 0.335], ["As", 0.6151, 0.625, 0.335], ["As", 0.885, 0.875, 0.335], ["Ga", 0.0, 0.0, 0.2871], ["In", 0.25, 0.25, 0.2871], ["Ga", 0.0, 0.5, 0.2871], ["In", 0.25, 0.75, 0.2871], ["Ga", 0.5, 0.0, 0.2871], ["In", 0.75, 0.25, 0.2871], ["Ga", 0.5, 0.5, 0.2871], ["In", 0.75, 0.75, 0.2871], ["As", 0.1151, 0.375, 0.2393], ["As", 0.385, 0.125, 0.2393], ["As", 0.1151, 0.875, 0.2393], ["As", 0.385, 0.625, 0.2393], ["As", 0.6151, 0.375, 0.2393], ["As", 0.885, 0.125, 0.2393], ["As", 0.6151, 0.875, 0.2393], ["As", 0.885, 0.625, 0.2393], ["Ga", 0.0, 0.25, 0.1914], ["In", 0.25, 0.0, 0.1914], ["Ga", 0.0, 0.75, 0.1914], ["In", 0.25, 0.5, 0.1914], ["Ga", 0.5, 0.25, 0.1914], ["In", 0.75, 0.0, 0.1914], ["Ga", 0.5, 0.75, 0.1914], ["In", 0.75, 0.5, 0.1914], ["As", 0.1151, 0.125, 0.1436], ["As", 0.385, 0.375, 0.1436], ["As", 0.1151, 0.625, 0.1436], ["As", 0.385, 0.875, 0.1436], ["As", 0.6151, 0.125, 0.1436], ["As", 0.885, 0.375, 0.1436], ["As", 0.6151, 0.625, 0.1436], ["As", 0.885, 0.875, 0.1436], ["Ga", 0.9982, 0.003, 0.0988], ["In", 0.2524, 0.2492, 0.0926], ["Ga", 0.996, 0.5025, 0.0951], ["In", 0.2536, 0.746, 0.0981], ["Ga", 0.4981, 0.0104, 0.0939], ["In", 0.7407, 0.2574, 0.0932], ["Ga", 0.4984, 0.4973, 0.095], ["In", 0.7491, 0.7524, 0.0949], ["As", 0.1193, 0.3902, 0.0455], ["As", 0.3958, 0.1395, 0.0395], ["As", 0.1262, 0.8845, 0.0563], ["As", 0.3832, 0.6202, 0.0487], ["As", 0.6014, 0.3847, 0.0384], ["As", 0.8743, 0.1174, 0.0513], ["As", 0.6192, 0.8888, 0.0477], ["As", 0.8847, 0.6292, 0.0443], ["Ga", 0.0174, 0.2309, 0.0154], ["In", 0.2743, 0.9816, 0.0037], ["Ga", 0.0213, 0.7605, 0.0073], ["In", 0.2422, 0.5296, 0.9917], ["Ga", 0.488, 0.295, 0.974], ["In", 0.7849, 0.9627, 0.9946], ["Ga", 0.4936, 0.7611, 0.0071], ["In", 0.7113, 0.5468, 0.9976], ["N", 0.8425, 0.0714, 0.9403], ["O", 0.6766, 0.6414, 0.577], ["Hf", 0.8764, 0.9782, 0.7435], ["Hf", 0.9904, 0.907, 0.5879], ["Hf", 0.2588, 0.75, 0.5983], ["O", 0.6914, 0.2166, 0.5361], ["O", 0.2894, 0.6567, 0.5425], ["Hf", 0.5476, 0.4503, 0.6921], ["O", 0.2128, 0.9497, 0.7027], ["Hf", 0.2168, 0.4799, 0.5494], ["Hf", 0.6791, 0.7304, 0.9134], ["O", 0.3124, 0.8349, 0.8796], ["O", 0.132, 0.5694, 0.5968], ["O", 0.858, 0.6512, 0.5239], ["Hf", 0.3143, 0.326, 0.8955], ["O", 0.3099, 0.6136, 0.9284], ["O", 0.5095, 0.8033, 0.7291], ["O", 0.5338, 0.4821, 0.8382], ["O", 0.7167, 0.9024, 0.754], ["Hf", 0.2471, 0.7784, 0.9349], ["O", 0.8678, 0.5449, 0.672], ["Hf", 0.0356, 0.2119, 0.7423], ["Hf", 0.7353, 0.797, 0.8057], ["O", 0.4537, 0.2543, 0.8507], ["O", 0.7517, 0.5792, 0.9322], ["O", 0.4628, 0.9928, 0.8917], ["Hf", 0.5158, 0.3462, 0.7963], ["O", 0.3863, 0.2077, 0.9341], ["Hf", 0.9742, 0.4863, 0.7202], ["O", 0.4443, 0.1876, 0.5894], ["N", 0.8423, 0.9923, 0.6044], ["N", 0.8456, 0.0058, 0.8182], ["N", 0.0982, 0.5553, 0.8289], ["O", 0.8137, 0.3581, 0.9564], ["O", 0.0333, 0.806, 0.8202], ["O", 0.4343, 0.6932, 0.6096], ["O", 0.2937, 0.1714, 0.6589], ["O", 0.7095, 0.3958, 0.5899], ["O", 0.715, 0.8775, 0.9387], ["O", 0.3702, 0.8325, 0.9795], ["O", 0.0935, 0.5874, 0.5083], ["Hf", 0.3446, 0.3093, 0.6193], ["O", 0.0598, 0.1022, 0.8806], ["Hf", 0.7744, 0.6569, 0.6324], ["O", 0.1259, 0.1418, 0.5053], ["O", 0.1057, 0.7848, 0.5618], ["O", 0.8102, 0.5129, 0.8503], ["Hf", 0.2644, 0.9921, 0.7625], ["O", 0.6023, 0.2071, 0.9472], ["O", 0.5215, 0.7039, 0.8902], ["Hf", 0.9989, 0.6407, 0.566], ["O", 0.0285, 0.0414, 0.7682], ["O", 0.3478, 0.3392, 0.7773], ["Hf", 0.1829, 0.0324, 0.6463], ["O", 0.7464, 0.2142, 0.6441], ["O", 0.5655, 0.4989, 0.5299], ["O", 0.241, 0.7071, 0.6612], ["Hf", 0.5157, 0.1424, 0.8932], ["Hf", 0.3488, 0.2365, 0.7224], ["O", 0.8382, 0.173, 0.7466], ["O", 0.1346, 0.6791, 0.9762], ["O", 0.3164, 0.39, 0.6813], ["O", 0.1031, 0.381, 0.752], ["O", 0.6237, 0.6755, 0.7938], ["Hf", 0.4464, 0.5511, 0.8879], ["O", 0.1411, 0.7167, 0.8851], ["O", 0.6092, 0.0622, 0.6937], ["O", 0.9465, 0.8828, 0.9808], ["Hf", 0.4578, 0.0066, 0.59], ["O", 0.8759, 0.5234, 0.5915], ["N", 0.521, 0.2853, 0.7259], ["Hf", 0.03, 0.2596, 0.8638], ["O", 0.2159, 0.8077, 0.7602], ["O", 0.3818, 0.7133, 0.8169], ["Hf", 0.0546, 0.229, 0.5578], ["Hf", 0.8321, 0.3879, 0.6401], ["O", 0.0977, 0.6117, 0.7125], ["Hf", 0.8655, 0.4618, 0.9072], ["Hf", 0.2143, 0.7791, 0.8274], ["Hf", 0.5529, 0.9845, 0.7512], ["O", 0.357, 0.4715, 0.5908], ["O", 0.9725, 0.5969, 0.9056], ["O", 0.07, 0.3854, 0.5276], ["Hf", 0.7538, 0.5162, 0.542], ["O", 0.0855, 0.8777, 0.6436], ["O", 0.2054, 0.1618, 0.7519], ["Hf", 0.0231, 0.9767, 0.8322], ["O", 0.9519, 0.3341, 0.6906], ["Hf", 0.4657, 0.6532, 0.7636], ["Hf", 0.9215, 0.1268, 0.6404], ["Hf", 0.6929, 0.9701, 0.645], ["Hf", 0.7706, 0.0576, 0.5468], ["O", 0.0777, 0.1469, 0.9733], ["Hf", 0.681, 0.2126, 0.7144], ["O", 0.9198, 0.929, 0.5204], ["O", 0.5649, 0.4965, 0.7573], ["N", 0.4345, 0.6035, 0.6983], ["O", 0.8269, 0.0277, 0.685], ["O", 0.9375, 0.2772, 0.6057], ["Hf", 0.5268, 0.7398, 0.6654], ["O", 0.8139, 0.7582, 0.8682], ["N", 0.062, 0.0754, 0.5987], ["O", 0.8476, 0.4251, 0.497], ["O", 0.9668, 0.2385, 0.8053], ["O", 0.6004, 0.6833, 0.9744], ["O", 0.4297, 0.9392, 0.7964], ["O", 0.6916, 0.3325, 0.7995], ["N", 0.6423, 0.8752, 0.8529], ["Hf", 0.618, 0.2398, 0.5944], ["O", 0.4035, 0.0746, 0.7356], ["O", 0.2958, 0.5588, 0.7616], ["O", 0.6912, 0.9774, 0.5014], ["Hf", 0.521, 0.5464, 0.5942], ["O", 0.6375, 0.1207, 0.7772], ["O", 0.5201, 0.9023, 0.6372], ["Hf", 0.1389, 0.5421, 0.8952], ["N", 0.6286, 0.0612, 0.5921], ["O", 0.8482, 0.278, 0.8736], ["O", 0.5156, 0.3725, 0.6293], ["N", 0.6176, 0.5827, 0.6523], ["O", 0.9111, 0.1559, 0.5266], ["O", 0.4597, 0.4159, 0.9278], ["O", 0.6867, 0.1254, 0.8726], ["O", 0.8542, 0.4649, 0.7606], ["O", 0.1904, 0.3034, 0.848], ["Hf", 0.9546, 0.6649, 0.843], ["O", 0.0482, 0.1198, 0.6848], ["Hf", 0.4705, 0.8569, 0.853], ["Hf", 0.0177, 0.0099, 0.9408], ["O", 0.3278, 0.4067, 0.5013], ["Hf", 0.2709, 0.557, 0.6966], ["O", 0.8459, 0.6672, 0.7914], ["O", 0.0264, 0.3961, 0.9019], ["O", 0.9527, 0.9198, 0.8895], ["O", 0.4559, 0.9509, 0.5314], ["O", 0.9654, 0.8441, 0.7251], ["Hf", 0.7865, 0.1838, 0.8123], ["Hf", 0.7832, 0.9618, 0.8831], ["O", 0.1977, 0.9563, 0.8226], ["O", 0.2212, 0.413, 0.9373], ["O", 0.2949, 0.9286, 0.6067], ["O", 0.2081, 0.3071, 0.5812], ["Hf", 0.7658, 0.2155, 0.9272], ["O", 0.7071, 0.3792, 0.6905], ["O", 0.7023, 0.7973, 0.6573], ["Hf", 0.1165, 0.7952, 0.7046], ["Hf", 0.2103, 0.4445, 0.799], ["Hf", 0.7277, 0.519, 0.7949], ["O", 0.1709, 0.9301, 0.9501], ["O", 0.9098, 0.7512, 0.6046], ["O", 0.307, 0.4812, 0.8592]]}, "definitions": "The barrier for holes is the channel's valence edge less the insulator's, and that for electrons is the insulator's conduction edge less the channel's. By our own rule, the glass's valence edge passes over one filled level for every 20 anions, which in oxides usually puts it 0.2 to 0.7 eV under the highest, and with nitrogen can put it further. Its conduction edge passes over up to as many empty levels that are spread over fewer than ten atoms.", "run_times": ["r²SCAN and HSE06 on the channel's crystal in our DFT code (8 atoms): 279 s on 16 vCPUs (AMD EPYC).", "melt, quench and vibrations of the glass with PET-MAD, 6 runs (99 atoms): 1,754 to 2,446 s each on 4 vCPUs (AMD EPYC).", "r²SCAN relaxation of the glass in our DFT code, 6 runs (99 atoms): 129 to 827 s each on 16 vCPUs (AMD EPYC, Intel Xeon).", "levels of the glass in our DFT code, once with HSE06 and twice with dielectric-dependent PBE0, 6 runs (99 atoms): 423 to 873 s each on 16 vCPUs (AMD EPYC, Intel Xeon).", "melt and quench of the insulator on the channel with PET-MAD, 10 runs (239 atoms): 959 to 1,189 s each on 16 vCPUs (AMD EPYC, Intel Xeon).", "r²SCAN relaxation of the stack in our DFT code, 10 runs (239 atoms): 386 to 978 s each on 16 vCPUs (AMD EPYC, Intel Xeon)."]}